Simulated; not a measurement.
{"material": "amorphous Sn₇₆Zn₂₄ oxide", "nominal_atomic_percent": {"O": 63.77, "Sn": 27.54, "Zn": 8.7}, "how_its_cells_were_made": "The learned potential PET-MAD-S 1.6 cooled 6 melts of about 101 atoms (starting temperature 3200 to 3700 K) at 71 to 82 K/ps, with its pressure corrected to DFT's, to 45% of their starting temperature, and then to 300 K in a few ps. VASP, in r²SCAN+rVV10 without spin, then relaxed each glass's atoms and volume at 0 K. Springs kept the hot anions from pairing. So fast a quench leaves more disorder than a real glass has, and the composition may really crystallise or unmix.", "cell": "Number 2 of 6. One cell's values scatter about the glass's.", "atoms_in_the_cell": {"O": 65, "Sn": 28, "Zn": 9}, "structure": {"method": "A learned potential's quench, last relaxed in r²SCAN+rVV10 by our DFT code.", "cubic_cell_side_angstrom": 10.776, "positions_angstrom": {"O": [[7.77, 2.05, 5.75], [4.23, 2.55, 4.23], [8.5, 3.79, 2.62], [5.45, 8.15, 1.91], [9.23, 3.76, 8.1], [2.71, 9.74, 5.94], [3.51, 5.07, 5.41], [1.76, 4.01, 3.55], [3.36, 7.54, 7.96], [5.07, 0.93, 9.68], [1.79, 1.06, 3.92], [7.37, 5.17, 9.54], [0.34, 5.28, 1.47], [10.55, 2.68, 1.44], [9.69, 7.65, 2.61], [4.2, 0.89, 1.37], [6.8, 8.56, 9.24], [3.12, 1.98, 6.68], [5.33, 3.77, 10.54], [0.82, 9.38, 3.89], [7.75, 2.65, 0.31], [9.34, 9.57, 8.86], [3.84, 9.13, 10.63], [10.17, 2.66, 4.38], [9.27, 10.45, 5.42], [8.18, 8.63, 0.61], [7.09, 9.65, 6.49], [1.45, 0.53, 0.55], [1.72, 7.22, 5.24], [5.44, 0.63, 5.76], [1.16, 4.09, 9.34], [6.78, 0.27, 0.97], [0.76, 4.0, 6.63], [4.77, 9.92, 7.83], [4.07, 5.63, 2.43], [4.78, 6.6, 10.1], [0.38, 9.01, 0.5], [9.31, 0.45, 0.14], [9.86, 6.6, 10.09], [7.0, 9.57, 3.46], [2.12, 6.73, 0.05], [5.71, 3.03, 7.57], [2.44, 7.97, 2.34], [8.51, 4.55, 5.41], [4.48, 7.73, 5.06], [7.34, 1.47, 3.27], [5.94, 4.56, 5.04], [4.1, 10.17, 3.77], [6.97, 6.59, 3.95], [3.7, 4.8, 8.14], [1.71, 9.95, 8.78], [0.02, 1.73, 9.29], [0.1, 1.43, 6.63], [0.0, 8.73, 6.43], [9.9, 0.35, 2.83], [5.75, 3.37, 2.26], [5.96, 6.21, 7.28], [8.55, 6.94, 7.7], [7.54, 0.86, 8.71], [7.46, 6.28, 1.17], [8.72, 7.74, 5.29], [2.82, 3.36, 0.96], [0.98, 6.62, 7.94], [10.63, 5.67, 4.36], [2.6, 1.89, 9.42]], "Sn": [[2.84, 8.65, 4.16], [1.73, 8.54, 7.31], [0.16, 7.11, 0.94], [1.59, 5.13, 5.22], [3.43, 0.87, 5.0], [5.75, 1.02, 7.78], [0.03, 0.67, 4.64], [5.71, 2.0, 0.59], [10.51, 4.13, 2.93], [7.5, 6.16, 5.92], [7.91, 6.99, 10.08], [3.63, 3.67, 2.69], [1.23, 2.67, 0.07], [7.51, 7.86, 2.46], [0.11, 10.47, 9.87], [10.53, 7.74, 4.47], [3.86, 7.21, 1.12], [4.83, 8.37, 9.08], [8.78, 1.62, 1.77], [2.31, 5.74, 9.14], [8.88, 8.9, 7.0], [5.6, 4.68, 8.81], [3.28, 0.26, 10.42], [1.48, 2.42, 7.8], [9.53, 3.05, 6.28], [7.15, 3.35, 4.08], [7.43, 0.17, 4.86], [7.73, 10.2, 10.18]], "Zn": [[0.65, 10.14, 2.05], [7.01, 4.48, 0.94], [5.12, 6.13, 3.94], [8.76, 2.39, 9.36], [4.18, 6.41, 6.56], [4.5, 3.48, 6.04], [5.19, 9.26, 5.99], [10.02, 5.57, 8.37], [5.39, 10.13, 2.25]]}}, "density": {"method": "The volume that VASP's r²SCAN+rVV10 gave after the learned potential's quench.", "known_error": "It was 4% from the measured density (root mean square) in 45 oxide glasses and dense films.", "g_per_cm3": 6.57}, "thermal_conductivity": {"method": "Calculated by the harmonic theory of Allen and Feldman, in r²SCAN+rVV10 without spin, by our plane-wave PAW DFT code. That relaxed the cell's atoms again at its volume, to 0.003 eV/Å, and found its force constants by perturbation theory, at 500 eV and Γ. They were interpolated to 4×4×4 wavevectors, with the long-ranged forces of the Born charges. A mode's diffusivity sums its couplings to the others by the heat flux, and we gave that sum's delta function a Gaussian's standard deviation of 1 meV, which is four spacings of the lower half of the modes. The modes have Bose–Einstein statistics, and the structure is frozen at every temperature. Anharmonicity, the long free paths of sound waves, any electrons' heat and a film's interfaces are left out.", "known_error": "It usually reads low, and it failed its check on films. For about 55 bulk oxide glasses at room temperature, it gave a median 0.8 of the measured value, and 0.65 to 1.1 for eight in ten. About a quarter of those were measured as diffusivities, which we multiplied by our own heat capacities. For 19 oxide and nitride films the median was 0.8 too, but that range was 0.5 to 1.6, and it predicted the changes between one laboratory's films no better than assuming none. In–Zn and In–Ga–Zn oxides read 0.45 to 0.75, and no oxide of Hf or Zr could be checked. Other temperatures are nearly unchecked, and the cold values can be much lower still, as Si₃N₄'s was at 100 K.", "at_300_k_w_per_m_k": 0.87, "along_x_y_and_z_at_300_k_w_per_m_k": [0.881, 0.852, 0.878], "by_temperature_w_per_m_k": {"100 K": 0.484, "150 K": 0.641, "200 K": 0.747, "250 K": 0.82, "300 K": 0.87, "400 K": 0.932, "500 K": 0.965, "600 K": 0.985}}, "dielectric_response": {"method": "Perturbation theory in r²SCAN+rVV10 by our DFT code, on a shifted 2×2×2 mesh, with the ions' part from the harmonic modes at Γ. One soft mode can dominate that part in a cell.", "known_error": "These weren't themselves checked against measurements. In 356 oxide cells both constants were a median 2% above those of a method in VASP, whose static constant erred by about 25% against measured oxides. That one was 1.6 to 1.8 times too high for five of nine films with much La or Zr, and only 0.4 to 0.6 of the four highest measured constants, those of Nb₂O₅, SrTa₂O₆, LaLuO₃ and a bismuth borate.", "electronic_dielectric_constant": 4.43, "static_dielectric_constant": 17.5, "mean_born_charges_e": {"O": -2.1, "Sn": 4.14, "Zn": 2.28}}, "run_times": ["r²SCAN+rVV10 relaxation, perturbation theory with a field and Allen–Feldman sums in our DFT code (102 atoms): 716 s on 16 vCPUs (AMD EPYC)."]}